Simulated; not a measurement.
{"formula": "PdAu6In", "space_group": "Amm2", "property": "Mössbauer parameters", "of": {"nucleus": "197Au"}, "method": {"name": "r²SCAN", "program": "dft", "known_error": "Those of linear gold(I) were 11 to 38% too small, and those of square-planar gold(III) up to 1.9 mm/s off, most of all where the measured one is near zero."}, "notes": ["Spin–orbit coupling is left out, which can move the gradients at and beside Au and In. In our tests it moved some heavy elements' by next to nothing, and Bi's in Bi₂Se₃ by over half.", "Where the asymmetry is near 1, the signs and Vzz's axis say little."], "caution": "Some of these results are doubtful; see the notes after them.", "values": {"sites": {"Au1": {"isomer_shift_mm_per_s": null, "quadrupole_splitting_mm_per_s": 0.08, "Vzz_1e21_V_per_m2": 0.7, "asymmetry": 0.34, "Vzz_axis": "along a"}, "Au2": {"isomer_shift_mm_per_s": null, "quadrupole_splitting_mm_per_s": 0.6, "Vzz_1e21_V_per_m2": 5.65, "asymmetry": 0.24, "Vzz_axis": "along a"}, "Au3": {"isomer_shift_mm_per_s": null, "quadrupole_splitting_mm_per_s": 1.03, "Vzz_1e21_V_per_m2": 8.49, "asymmetry": 0.96, "Vzz_axis": "towards a neighbouring In"}, "Au4": {"isomer_shift_mm_per_s": null, "quadrupole_splitting_mm_per_s": 0.41, "Vzz_1e21_V_per_m2": 3.82, "asymmetry": 0.32, "Vzz_axis": "along a"}}}, "structure": {"cell": {"a": 4.858, "b": 5.741, "c": 10.06}, "sites": [["Pd", "2a", 0, 0, 0], ["Au", "2b", 0.5, 0, 0.1619], ["Au", "2b", 0.5, 0, 0.6638], ["Au", "4d", 0, 0.25, 0.2494], ["Au", "4e", 0.5, 0.2468, 0.9139], ["In", "2a", 0, 0, 0.4984]], "relaxed_in": "r²SCAN", "starting_structure": "a calculated one from the Alexandria database"}, "ground_state": {"method": "r²SCAN", "program": "dft", "energy_above_hull_meV_per_atom": 22, "magnetic_order": "none"}, "notes_on_the_results": {"notes": ["The parameters are for atoms at rest. Velocities are for the γ ray of 77.3 keV. The splitting has the sign of eQVzz, for the ground level's tabulated quadrupole moment Q of +547 mb (Stone, IAEA, INDC(NDS)-0833, 2021). A site's number counts its element's sites in the structure's order.", "At Au1 the isomer shift comes out as −0.99 mm/s.", "At Au1, a coarser mesh of k-points changes the quadrupole splitting by 0.01 mm/s.", "At Au2 the isomer shift comes out as −0.49 mm/s.", "At Au3 the isomer shift comes out as +0.12 mm/s.", "At Au4 the isomer shift comes out as −0.28 mm/s.", "By Löwdin's projections in the DFT code, Au2's d orbitals hold 9.74 electrons, and dxy + dx²−y² − (dxz + dyz)/2 − dz² is +0.01, with z along the axis of Vzz; Au3's d orbitals hold 9.74 electrons, and dxy + dx²−y² − (dxz + dyz)/2 − dz² is +0.04, with z along the axis of Vzz; Au4's d orbitals hold 9.74 electrons, and dxy + dx²−y² − (dxz + dyz)/2 − dz² is +0.01, with z along the axis of Vzz. These counts move charge from anions to cations, so they compare only between sites with like neighbours, and to about 0.03 electron. A positive imbalance makes Vzz more positive, but uneven p orbitals, which aren't counted, often outweigh it.", "The isomer shift is against a source in Pt, from the density at the nucleus by a straight line that is fitted to the measured shifts of 12 sites. It misses those by nearly a fifth of their range, so the shift isn't given as a value."]}, "run_times": {"this_property": ["r²SCAN single point with electric field gradients (8 atoms, 2,880 k-points): 3.7 min on 4 vCPUs (Intel Xeon).", "r²SCAN single point with electric field gradients on a coarser k-mesh as a check (8 atoms, 1,344 k-points): 2.6 min on 4 vCPUs (Intel Xeon).", "r²SCAN single point (8 atoms, 640 k-points): 49 s on 4 vCPUs (AMD EPYC).", "Together these used 29 vCPU-minutes."]}}